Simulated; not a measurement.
{"material": "amorphous La₆₄Al₂₇Zr₉ oxide", "family": "amorphous high-κ oxides", "design": {"base": "La", "second": "Zr", "second_percent": 9, "third": "Al", "third_percent": 27, "fourth": null, "fourth_percent": 0, "nitrogen": 0}, "nominal_atomic_percent": {"Al": 10.61, "La": 25.15, "O": 60.71, "Zr": 3.54}, "method": "One cell of this glass, which learned potentials quenched from the melt and DFT then relaxed. One cell's values scatter about the glass's. Springs kept the hot anions from pairing. So fast a quench leaves more disorder than a real glass has, and the composition may really crystallise or unmix. VASP then calculated the cells in r²SCAN+rVV10 at one k-point, without spin. A cell counts as relaxed if no force is over 0.15 eV/Å. A learned potential proposes how the ions follow a strain or a field, and directions in which it slides are pinned. That can leave one cell's modulus a fifth too high. The moduli are Voigt's averages, an upper bound. Neighbours are counted within 1.32 times the cation's usual distance to its three nearest anions, and their means are over the cations. The mean bond length averages each kind of bond's median. The formation energy is from the elements' crystals and molecules, whose runs had their own cutoff and k-meshes, with no correction. The electrons' responses are plain r²SCAN's. The spectrum is of independent electrons on a finer mesh, with the empty bands raised by HSE06's shift. Tauc's line is fitted where α is 30,000 to 200,000 per cm, and no gap is given where it ends well below the cells' lowest transitions. The index is at 633 nm, from ε∞ in a finite field, with that spectrum's dispersion.", "check_against_measurements": {"summary": "Against measurements on dense films and bulk glasses of oxides and oxynitrides, this method's mean error, and its root-mean-square error in a change, were: density 1% low and 5% (45 cases); Young's modulus 18% low and 21% (29 cases); index 1% high and 3% (34 cases); dielectric constant κ 3% low and 37% (76 cases); Tauc gap 13% low and 23% (31 cases, and 1 with no value). Over amorphous materials of all sorts, they were 1% high and 2% for 50 bond lengths, and 1% high and 13% for 53 coordination numbers. No formation energy or thermal conductivity was compared.", "properties": {"density": {"bar": "met", "least_change_taken_as_resolved": "12%"}, "Young's modulus": {"bar": "missed, with an error in a change of 21% (23% among films), against a bar of 11% and 64% for predicting no change", "least_change_taken_as_resolved": "26%"}, "refractive index": {"bar": "missed, with an error in a change of 4.1% among films, against a bar of 3.5% and 19% for predicting no change", "least_change_taken_as_resolved": "7%"}, "dielectric constant κ": {"bar": "missed, with an error in a change of 37% (45% among films), against a bar of 15% and 90% for predicting no change", "least_change_taken_as_resolved": "57%"}, "Tauc gap": {"bar": "missed, with an error in a change of 23%, against a bar of 9% and 39% for predicting no change", "least_change_taken_as_resolved": "26%"}, "mean bond length": {"bar": "missed, with an error in a change of 2.7% among films, against a bar of 2% and 22% for predicting no change", "least_change_taken_as_resolved": "4%"}, "mean coordination number": {"bar": "missed, with an error in a change of 13% (15% among films), against a bar of 10% and 69% for predicting no change", "least_change_taken_as_resolved": "17%"}}}, "known_limit": "In the comparison with measurements, five of nine films with much La or Zr had a calculated κ of 1.6 to 1.8 times the measured one, though two of LaLuO₃ had a third too little. So a rise in κ that comes from adding either may not be real.", "atoms_in_the_cell": {"Al": 11, "La": 25, "O": 60, "Zr": 3}, "density_g_per_cm3": 5.416, "youngs_modulus_gpa": 88.479, "mean_coordination": 5.846, "mean_bond_length_angstrom": 2.293, "formation_energy_ev_per_atom": -3.576, "static_dielectric_constant": 19.684, "refractive_index": 1.97, "tauc_gap_ev": 5.274, "bulk_modulus_gpa": 79.189, "shear_modulus_gpa": 33.673, "electronic_dielectric_constant": 3.769, "hse06_gap_between_levels_at_gamma_ev": 4.819, "failures": [], "structure_from_the_learned_potential": {"cubic_cell_side_angstrom": 11.523, "positions_angstrom": {"Al": [[6.021, 7.514, 1.367], [6.839, 10.441, 9.984], [4.912, 5.676, 10.724], [9.05, 10.154, 7.571], [7.298, 1.14, 7.906], [6.293, 5.736, 6.687], [5.646, 2.583, 6.299], [11.042, 10.352, 5.885], [3.766, 5.251, 1.859], [9.884, 4.559, 3.283], [4.259, 1.553, 8.51]], "La": [[9.387, 0.992, 0.961], [3.806, 8.179, 8.776], [0.148, 10.364, 2.72], [1.669, 7.777, 0.154], [1.337, 2.755, 2.927], [0.649, 10.134, 9.154], [9.211, 7.525, 5.548], [9.423, 1.47, 5.245], [4.163, 10.574, 0.88], [7.342, 10.264, 3.133], [1.564, 0.963, 11.316], [10.354, 4.448, 0.086], [5.503, 2.515, 11.272], [10.917, 6.729, 8.84], [8.061, 4.119, 8.803], [1.892, 0.899, 6.465], [5.458, 10.296, 6.676], [3.299, 4.465, 5.506], [7.341, 7.454, 9.237], [9.462, 8.289, 0.6], [10.704, 1.83, 8.944], [4.536, 7.79, 4.179], [0.647, 6.522, 3.437], [2.172, 4.288, 9.696], [6.729, 4.439, 3.287]], "O": [[4.028, 2.596, 7.062], [11.49, 2.284, 6.63], [5.927, 2.796, 1.99], [1.333, 0.865, 8.815], [1.138, 10.135, 6.697], [10.49, 4.37, 8.288], [9.711, 6.249, 3.724], [6.017, 1.769, 8.883], [9.487, 10.288, 1.771], [5.457, 6.697, 7.882], [7.575, 7.974, 1.986], [9.269, 8.486, 7.97], [0.605, 5.789, 10.657], [6.359, 9.064, 4.925], [9.909, 3.718, 4.828], [1.947, 10.34, 1.39], [11.307, 6.52, 6.32], [1.158, 4.289, 4.719], [9.152, 10.083, 5.757], [1.755, 4.53, 7.371], [3.408, 1.486, 1.404], [10.488, 11.125, 7.578], [7.977, 6.184, 7.045], [6.128, 11.507, 11.168], [5.257, 11.465, 3.012], [5.809, 9.443, 8.925], [0.037, 8.086, 1.837], [10.89, 0.186, 10.715], [11.377, 4.532, 2.299], [8.724, 4.024, 2.107], [5.547, 5.878, 5.099], [11.395, 0.158, 4.798], [3.419, 6.292, 9.994], [6.513, 1.018, 6.329], [5.346, 6.07, 2.23], [4.041, 4.545, 0.279], [9.051, 6.12, 10.284], [1.469, 7.885, 8.188], [8.45, 0.809, 3.3], [5.732, 7.17, 11.194], [3.44, 4.01, 3.038], [7.744, 11.04, 8.416], [6.14, 4.601, 10.102], [9.016, 2.739, 10.618], [11.252, 8.471, 10.483], [7.961, 9.29, 10.624], [2.472, 6.807, 4.976], [3.536, 2.166, 9.986], [11.511, 1.174, 1.815], [2.763, 9.571, 10.4], [2.838, 1.665, 4.381], [6.453, 3.99, 6.938], [3.881, 0.034, 7.728], [5.409, 2.961, 4.629], [2.573, 6.518, 1.981], [5.002, 8.795, 2.025], [3.58, 8.833, 6.272], [8.684, 2.093, 7.622], [11.476, 8.815, 4.896], [0.562, 2.98, 10.852]], "Zr": [[4.524, 1.776, 3.12], [11.474, 4.292, 6.425], [1.535, 8.138, 6.229]]}}, "structure_relaxed_by_dft": {"cubic_cell_side_angstrom": 11.533, "positions_angstrom": {"Al": [[6.014, 7.512, 1.379], [6.85, 10.462, 9.982], [4.915, 5.675, 10.725], [9.066, 10.172, 7.565], [7.306, 1.143, 7.915], [6.31, 5.737, 6.707], [5.66, 2.587, 6.299], [11.07, 10.361, 5.871], [3.762, 5.244, 1.863], [9.892, 4.551, 3.285], [4.258, 1.561, 8.512]], "La": [[9.375, 1.013, 0.967], [3.816, 8.195, 8.784], [0.126, 10.376, 2.706], [1.659, 7.758, 0.148], [1.296, 2.741, 2.972], [0.65, 10.152, 9.164], [9.204, 7.531, 5.561], [9.439, 1.459, 5.261], [4.164, 10.575, 0.902], [7.33, 10.276, 3.128], [1.563, 0.979, 11.342], [10.366, 4.46, 0.078], [5.496, 2.514, 11.277], [10.92, 6.75, 8.842], [8.065, 4.125, 8.808], [1.886, 0.907, 6.484], [5.47, 10.331, 6.673], [3.304, 4.453, 5.49], [7.342, 7.471, 9.248], [9.466, 8.307, 0.586], [10.712, 1.835, 8.958], [4.575, 7.773, 4.222], [0.647, 6.526, 3.446], [2.163, 4.293, 9.691], [6.748, 4.418, 3.272]], "O": [[4.039, 2.598, 7.061], [11.504, 2.297, 6.645], [5.928, 2.787, 1.983], [1.343, 0.874, 8.84], [1.142, 10.143, 6.704], [10.515, 4.382, 8.318], [9.685, 6.233, 3.741], [6.016, 1.756, 8.888], [9.48, 10.307, 1.753], [5.474, 6.71, 7.895], [7.57, 7.99, 1.983], [9.277, 8.501, 7.97], [0.601, 5.797, 10.667], [6.405, 9.065, 4.958], [9.934, 3.691, 4.818], [1.951, 10.379, 1.414], [11.309, 6.528, 6.324], [1.144, 4.312, 4.725], [9.188, 10.09, 5.745], [1.762, 4.528, 7.367], [3.447, 1.466, 1.374], [10.505, 11.149, 7.564], [7.996, 6.18, 7.073], [6.148, 11.52, 11.187], [5.253, 11.475, 3.028], [5.817, 9.464, 8.932], [0.017, 8.083, 1.835], [10.899, 0.185, 10.722], [11.381, 4.538, 2.299], [8.741, 3.996, 2.107], [5.58, 5.87, 5.111], [11.428, 0.17, 4.79], [3.425, 6.288, 9.988], [6.536, 1.028, 6.33], [5.346, 6.064, 2.239], [4.044, 4.553, 0.275], [9.061, 6.154, 10.307], [1.479, 7.891, 8.188], [8.467, 0.806, 3.316], [5.736, 7.167, 11.21], [3.43, 3.989, 3.028], [7.759, 11.054, 8.418], [6.145, 4.598, 10.108], [9.012, 2.751, 10.63], [11.262, 8.485, 10.488], [7.97, 9.303, 10.612], [2.489, 6.811, 4.974], [3.533, 2.179, 9.985], [11.501, 1.188, 1.824], [2.748, 9.563, 10.415], [2.835, 1.675, 4.397], [6.456, 3.992, 6.954], [3.88, 0.04, 7.728], [5.416, 2.959, 4.63], [2.56, 6.507, 1.98], [4.993, 8.789, 2.043], [3.581, 8.848, 6.271], [8.688, 2.106, 7.638], [11.511, 8.824, 4.883], [0.557, 2.989, 10.879]], "Zr": [[4.509, 1.781, 3.115], [11.482, 4.306, 6.437], [1.55, 8.15, 6.231]]}}, "run_times": ["melt and quench on the learned potential PET-MAD-S 1.6 (with VASP's single points, to correct its pressure), 6 runs (97 to 102 atoms): 6,599 to 7,079 s each on 4 vCPUs (AMD EPYC).", "r²SCAN+rVV10 relaxation in VASP, 6 runs (97 to 102 atoms): 670 to 790 s each on 16 vCPUs (AMD EPYC).", "r²SCAN response to a field in VASP, 4 runs (97 to 102 atoms): 2,061 to 4,065 s each on 16 vCPUs (AMD EPYC, Intel Xeon).", "r²SCAN+rVV10 force constants in VASP, 4 runs (97 to 102 atoms): 757 to 1,688 s each on 16 vCPUs (AMD EPYC, Intel Xeon).", "r²SCAN+rVV10 elastic constants in VASP, 6 runs (97 to 102 atoms): 1,717 to 3,585 s each on 16 vCPUs (AMD EPYC).", "HSE06 levels in VASP, 4 runs (97 to 102 atoms): 372 to 579 s each on 16 vCPUs (AMD EPYC, Intel Xeon).", "r²SCAN optical spectrum in VASP, 4 runs (97 to 102 atoms): 1,369 to 2,041 s each on 16 vCPUs (AMD EPYC)."]}